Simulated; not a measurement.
{"formula": "FePt2Sn4", "space_group": "R-3m", "property": "plasma frequency and Fermi velocity", "method": {"name": "r²SCAN", "program": "The DFT code and BoltzTraP2 26.3.1", "known_error": "In our tests on 28 metals, its plasma frequencies missed the measured ones by 13% in the median and were mostly too high, most of all in the magnets Fe and FeSn, at 1.7 and 2.6 times the measured."}, "notes": ["BoltzTraP2 interpolated the bands from 4508 irreducible k-points. The sums over the Fermi surface are at 300 K, without spin–orbit coupling, averaged over magnetic domains. The plasma frequency is Drude's, unscreened. All electrons are taken to have one mean free path λ, which isn't calculated. Correlations that make electrons heavier are left out.", "These are the figures of the magnetic order that is given, and can change much with that order.", "The remaining notes are on the crystal's structure and ground state.", "r²SCAN puts the magnetic metals Cr, Fe and Co too low in energy beside many of their compounds, so one that has been made can seem unstable, most of all where that element is among its competing phases.", "r²SCAN can give a metal moments that are too large, or that the real one lacks, and can choose the wrong order."], "caution": "The crystal's structure or ground state is in some doubt; see the notes after the results.", "values": {"plasma_frequency_eV": 4.01, "rms_fermi_velocity_1e5_m_per_s": 5.61, "resistivity_times_mean_free_path_1e-16_ohm_m2": 20.2, "lowest_plasma_frequency_eV": 2.48, "highest_plasma_frequency_eV": 4.58, "resistivity_times_mean_free_path_along_best_axis_1e-16_ohm_m2": 15.8, "resistivity_times_mean_free_path_along_worst_axis_1e-16_ohm_m2": 44.7}, "structure": {"cell": {"a": 4.325, "c": 27.168}, "sites": [["Fe", "3a", 0, 0, 0], ["Pt", "6c", 0, 0, 0.0949], ["Sn", "6c", 0, 0, 0.2011], ["Sn", "6c", 0, 0, 0.3791]], "relaxed_in": "r²SCAN", "starting_structure": "a calculated one from the Alexandria database"}, "ground_state": {"method": "r²SCAN", "program": "dft", "energy_above_hull_meV_per_atom": 51, "magnetic_order": "antiferromagnetic"}, "notes_on_the_results": {"notes": ["The plasma frequency is 4.58 eV in the ab plane and 2.48 along c, with a root mean square of 4.01. On their own k-mesh, these sums have 0.41 states per eV and atom at the Fermi level.", "The resistivity times λ is 15.8 × 10⁻¹⁶ Ω m² in the ab plane and 44.7 along c, with a harmonic mean of 20.2.", "The remaining notes are on the crystal's structure and ground state.", "In its magnetic order, a distortion strains the crystal by up to 0.3% and shifts atoms by up to 0.01 Å, which is averaged out in the structure that is given."]}, "run_times": {"this_property": ["r²SCAN single point with band energies, 19 runs (14 atoms, 400 k-points, spin-polarised): from 41 s (bands at 69 k-points) to 2.3 min (bands at 320 k-points) on 16 vCPUs, summing to 28 min.", "BoltzTraP2, band interpolation and Boltzmann transport, 4 runs (14 atoms): from 7 s (16 bands, 205 irreducible k-points) to 14 s (18 bands, 1,403 irreducible k-points) on 4 vCPUs (Intel Xeon), summing to 37 s.", "BoltzTraP2, band interpolation and Boltzmann transport (14 atoms, 18 bands, 4,508 irreducible k-points): 55 s on 32 vCPUs (Intel Xeon).", "Together these used 8.0 vCPU-hours."]}}